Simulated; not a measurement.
{"formula": "La7RuBr12", "space_group": "R-3", "property": "altermagnetism and spin splitting", "method": {"name": "r²SCAN+rVV10", "program": "dft", "known_error": "Its classing of a given order agreed with a second analysis for all 137 antiferromagnets in our tests, so it is as sure as the calculated order and structure."}, "notes": ["These values belong to the calculated collinear order, which may well not be the real one, and another order would have others.", "The remaining notes are on the crystal's structure and ground state.", "r²SCAN+rVV10 can choose the wrong magnetic order, or give one to a crystal that really has none."], "caution": "The crystal's structure or ground state is in some doubt; see the notes after the results.", "structure": {"cell": {"a": 15.354, "c": 10.181}, "sites": [["La", "3a", 0, 0, 0], ["La", "18f", 0.0418, 0.1634, 0.3346], ["Ru", "3b", 0, 0, 0.5], ["Br", "18f", 0.0273, 0.5883, 0.1611], ["Br", "18f", 0.0496, 0.191, 0.85]], "relaxed_in": "r²SCAN+rVV10", "starting_structure": "a calculated one from the Alexandria database"}, "values": {"is_altermagnet": false, "largest_spin_moment_within_a_sphere_μB": 0.25}, "ground_state": {"method": "r²SCAN+rVV10", "program": "dft", "energy_above_hull_meV_per_atom": 28, "magnetic_order": "antiferromagnetic", "kind_of_order_is_decided_in_this_method": false}, "notes_on_the_results": {"notes": ["In the calculated order, spins are opposed in all of the Ru–Ru pairs at 9.49 Å and in all at 10.18 Å. The real crystal's pattern can be another.", "It isn't an altermagnet, since a translation takes one spin's atoms to the other's, which makes the two spins' bands the same at every k-point. None of the orders that were searched is one.", "The remaining notes are on the crystal's structure and ground state.", "In r²SCAN+rVV10, a gap as narrow as this crystal's is often half the real one, or less."]}}